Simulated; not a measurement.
{"formula": "VCrRhIr", "space_group": "Pmmm", "property": "magnetic ground state among collinear orders", "method": {"name": "r²SCAN", "program": "dft", "known_error": "On metals of V to Ni other than oxides and halides in our tests, it told rightly whether a magnet has a net moment or is an antiferromagnet in 82 of 96, made strong magnets' net moments 14% too large on average, and gave moments to 13 of 22 that have no magnetic order. Its competing phases and elements may have used any of our builds. Put on one zero, their energies agreed within 0.13 meV per atom in nine of ten, but about one magnetic run in fifty ended in another state."}, "notes": ["The moments are spins alone, and a site's is that within a sphere whose radius is about 0.4 of its atom's shortest bond.", "The values with spin–orbit coupling rest on a further run, with no atom moved and the spins started along c. All the others leave it out.", "r²SCAN puts the magnetic metals Cr, Fe and Co too low in energy beside many of their compounds, so one that has been made can seem unstable, most of all where that element is among its competing phases.", "Plain r²SCAN's moments in the antiferromagnetic metals that we tested were about right where the measured ones are large, but 1 to 2 μB too high where those are about 2 μB or less. Plain r²SCAN also gives moments, small or large, to many metals that have no magnetic order."], "caution": "Some of these results are doubtful; see the notes after them.", "values": {"magnetic_order": "antiferromagnetic", "kind_of_order_is_decided_in_this_method": true, "net_moment_μB_per_formula_unit": 0.0, "site_moments_μB": {"Cr": [2.65, -2.65]}, "with_spin_orbit": {"sizes_of_spin_moments_μB": {"Cr": 2.63}}, "without_it_on_the_same_k_points": {"sizes_of_spin_moments_μB": {"Cr": 2.64}}, "list_of_orders": [{"order": "the ground state's order (spins opposed in all of the Cr–Cr pairs at 3.61 Å, all at 3.85 Å and all at 3.91 Å)", "energy_meV_per_magnetic_atom": -44}, {"order": "spins opposed in none of the Cr–Cr pairs at 3.61 Å, none at 3.85 Å and all at 3.91 Å", "energy_meV_per_magnetic_atom": -10.1}, {"order": "parallel spins on Cr with V opposed", "energy_meV_per_magnetic_atom": 0}, {"order": "spins opposed in none of the Cr–Cr pairs at 3.61 Å, all at 3.85 Å and none at 3.91 Å", "energy_meV_per_magnetic_atom": 9.6}]}, "structure": {"cell": {"a": 3.595, "b": 3.902, "c": 3.858}, "sites": [["V", "1a", 0, 0, 0], ["Cr", "1g", 0, 0.5, 0.5], ["Rh", "1f", 0.5, 0.5, 0], ["Ir", "1d", 0.5, 0, 0.5]], "relaxed_in": "r²SCAN", "starting_structure": "a calculated one from the Alexandria database"}, "ground_state": {"method": "r²SCAN", "program": "dft", "energy_above_hull_meV_per_atom": 39}, "notes_on_the_results": {"notes": ["By their coarse meshes of k-points, the list's energies can be several meV off.", "Spins are opposed in all of the Cr–Cr pairs at 3.59 Å and in all at 3.86 Å. The spins form alternating (111) layers, 2.2 Å apart.", "This is the lowest state found from ten collinear starts. The list's distances and energies, per Cr, are from rougher runs with fewer k-points, on the structure relaxed from parallel spins. With the two compared states relaxed and with the full k-points, this state lies 47 meV per Cr below the state whose large Cr spins are parallel. The list leaves out further states, from +52 up."]}}